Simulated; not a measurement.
{"film": "amorphous GeS₂", "guest": "Al", "charge": "+1", "method": "Plane-wave PAW DFT in our DFT code, at Γ, in fixed periodic cells with one added atom of the guest. Many starts were proposed by a learned potential, and r²SCAN found every structure here, with a cutoff of 330 eV, coarse grids and a held total spin. Energies are single points at those structures, with a free spin and the program's search for lower electronic states, in r²SCAN, r²SCAN+rVV10 and PBEsol at 570 eV, and in HSE06 and DD-PBE0 at 510 eV. (The cutoffs are smooth, and the program's warnings quote their upper ends, 10% higher.) Another method may prefer another site, spin or path than r²SCAN's. DD-PBE0 is PBE0 with 1/ε∞ of exact exchange, here 0.23. A full shell with a wide gap was tested for a magnetic state only in r²SCAN. There is no spin–orbit coupling, and no thermal or zero-point term. A cell's highest filled and lowest empty Kohn–Sham levels are given where they lie at the guest, shifted for its images, which can put them outside the gap.", "cells": "The film is modelled by 6 periodic cells, with no surface, which were chosen from 10 for a low energy and a wide gap. First a learned NEP potential quenched them from the melt at a median rate of about 0.5 K/ps under 0.3 GPa, and the learned PET-MAD-S 1.6 annealed those. r²SCAN, in an earlier build of our DFT code, then aged each by keeping whichever of over 100 local disturbances lowered it, and r²SCAN+rVV10 relaxed it to zero stress. This record uses 2 of them. ", "check_against_measurements": "This film and charge haven't been checked. In the method's main check, which it missed, singly charged ions' barriers in SiO₂ and As₂Se₃ were about a quarter too low. Six looser comparisons were from 56% too low to 31% too high, and four disputed or doubtful measurements were missed by factors of 2 to 9.", "known_errors": "Cells' barriers scatter by a median 21% of their mean. A missed chain leaves a barrier too high, and a missed site too low. Searched twice as hard from another seed, 11 barriers under 2.8 eV moved by a mean of 7% (37% at worst). Higher ones are usually too high: 11 moved by a mean of 12% (39% at worst), mostly downwards. The RPA, at r²SCAN's structures, differed from 113 full shells' barriers by a mean of 4%, and VASP's r²SCAN from 14 barriers by 1%. In cells four times as large, 9 barriers at charge +1 moved by a mean of 1.4%, and 3 other saddles weren't found again. Real films have rarer and deeper traps, and other defects, than a few small cells do.", "film_alone": {"atoms_in_a_cell": {"Ge": 34, "S": 68}, "density_g_per_cm3": 2.77, "r²SCAN_permittivity_at_Γ_as_a_median_of_three_cells": {"static": 6.29, "optical": 4.33}, "flaws_summed_over_these_cells": {"Ge with 2 bonds": 3, "Ge with 3 bonds": 2}}, "definitions": "A cell's barrier is the highest top on the lowest chain of hops found that takes the guest from its lowest site to a site at least 10 Å away, and counts from the lowest site. The search, in r²SCAN, pulled the guest from the low sites in many directions, ran elastic bands between some of them, converged the saddles that mattered, and relaxed to both sides of each. The other methods were run only at the first site and r²SCAN's one or two highest tops, so they can miss their own highest. It's that atom's own barrier, with no field and no other defect. The charge is the whole cell's, and the barrier has no correction for its images. The film's strain energy is that of its atoms as they stand, with the guest taken away, over the untouched film. Its lasting change compares the last site with the first, each emptied and relaxed. Two of the film's atoms count as bonded up to 0.33 Å over their covalent radii's sum, unless both are Si, Ge, B or P and they share two or more N, O or C neighbours. A bond is listed as broken or made only if their distance also changes by over 0.5 Å, and a metal's contacts with metals, Si or Ge aren't listed.", "this_charge's_mean_energy_over_the_stablest_at_mid-gap_eV": {"r²SCAN": 0.0, "HSE06": 0.0}, "mean_barrier_eV": {"r²SCAN": 2.75, "r²SCAN+rVV10": 2.75, "PBEsol": 2.52, "HSE06": 2.85, "DD-PBE0": 2.84}, "methods_spread_percent_of_r²SCAN's": 12, "methods_agree_on_the_cells'_order": true, "rates": {"about": "log₁₀ of the rate a second of such a move, from each method's mean barrier, with an assumed prefactor of 10¹³ a second, no field, and the film and the charge unchanged. An error of 0.2 eV is 1.5 powers of ten at 400 °C.", "100 °C": {"r²SCAN": -24.1, "r²SCAN+rVV10": -24.1, "PBEsol": -21.0, "HSE06": -25.5, "DD-PBE0": -25.4, "r²SCAN's_slowest_and_fastest_cells": [-25.7, -22.6]}, "400 °C": {"r²SCAN": -7.6, "r²SCAN+rVV10": -7.6, "PBEsol": -5.9, "HSE06": -8.3, "DD-PBE0": -8.3, "r²SCAN's_slowest_and_fastest_cells": [-8.4, -6.7]}}, "by_cell": {"cell 1": {"search": "19 paths that a learned potential proposed, 1589 pulls (577 of them drawing together atoms of the film that had lost a bond) and 33 bands met 1145 sites and 135 converged saddles, in 86,207 force calls, of which the last 4,244 gained little or nothing. It had gone on from a lower site that was found after it first ended.", "barrier_eV": {"r²SCAN": 2.64, "r²SCAN+rVV10": 2.66, "PBEsol": 2.24, "HSE06": 2.59, "DD-PBE0": 2.57}, "r²SCAN": {"lowest_site": {"film's_bonds_changed": {"broken": {"Ge–S": 4, "S–S": 2}, "made": {"Ge–S": 6, "Ge–Ge": 1}}, "neighbours_Å": "S 2.21, S 2.24, S 2.24, S 2.58", "guest's_Bader_charge_e": 2.33, "cell's_moment_μB": 0, "film's_strain_energy_eV": 2.46, "atoms_within_3.6_Å_of_the_guest_xyz": "S -0.66 1.17 1.75; S 1.98 0.25 -1.01; S -0.19 -2.17 0.55; S -2.17 -0.37 -1.34; Ge -1.15 -2.38 -1.39; Ge 0.01 3.08 0.96; S -0.19 3.04 -1.29; Ge 1.76 2.20 -1.96"}, "highest_top": {"distance_from_the_lowest_site_Å": 6.8, "film's_bonds_changed_since_then": {"broken": {"Ge–S": 5}, "made": {"Ge–S": 4}}, "neighbours_Å": "S 2.23, S 2.26, S 2.27, S 2.42, Ge 2.83", "guest's_Bader_charge_e": 2.34, "cell's_moment_μB": 0, "film's_strain_energy_eV": 4.06, "atoms_within_3.6_Å_of_the_guest_xyz": "S -0.09 1.20 1.88; S 0.78 -2.10 -0.32; S 1.74 1.01 -1.05; S -2.15 -0.60 -0.94; Ge 1.73 -1.00 -2.00; Ge 2.06 0.88 2.02"}, "hops": [{"top_eV": 1.99, "neighbours_at_the_top_Å": "S 2.23, S 2.27, S 2.39, S 2.51, S 2.52", "next_site_eV": 0.06, "neighbours_there_Å": "S 2.23, S 2.25, S 2.42, S 2.43, S 2.59", "guest_moves_Å": 1.3, "film's_largest_move_Å": 2.2, "lesser_sites_passed": 1}, {"top_eV": 1.34, "neighbours_at_the_top_Å": "S 2.23, S 2.25, S 2.38, S 2.43", "next_site_eV": 0.62, "neighbours_there_Å": "S 2.22, S 2.25, S 2.35, S 2.39", "guest_moves_Å": 2.4, "film's_largest_move_Å": 1.7, "lesser_sites_passed": 3}, {"top_eV": 2.15, "top_is": "the highest point of a pull or a band, as no saddle converged", "neighbours_at_the_top_Å": "S 2.21, S 2.27, S 2.31, S 2.65", "next_site_eV": 1.17, "neighbours_there_Å": "S 2.21, S 2.25, S 2.34, S 2.36", "guest_moves_Å": 3.1, "film's_largest_move_Å": 2.0, "lesser_sites_passed": 4}, {"top_eV": 2.0, "neighbours_at_the_top_Å": "S 2.21, S 2.27, S 2.33, S 2.37", "next_site_eV": 1.36, "neighbours_there_Å": "S 2.23, S 2.28, S 2.31, S 2.36", "guest_moves_Å": 1.3, "film's_largest_move_Å": 1.5, "lesser_sites_passed": 1}, {"top_eV": 2.64, "neighbours_at_the_top_Å": "S 2.23, S 2.26, S 2.27, S 2.42, Ge 2.83", "next_site_eV": 1.48, "neighbours_there_Å": "S 2.17, S 2.22, S 2.29, S 2.44, Ge 2.81", "guest_moves_Å": 1.7, "film's_largest_move_Å": 3.9, "lesser_sites_passed": 7}, {"top_eV": 2.55, "neighbours_at_the_top_Å": "S 2.12, S 2.17, S 2.45", "next_site_eV": 2.04, "neighbours_there_Å": "S 2.11, S 2.17, S 2.36", "guest_moves_Å": 3.0, "film's_largest_move_Å": 2.3, "lesser_sites_passed": 3}], "film's_bonds_changed_at_the_end": {"broken": {"Ge–S": 5, "Ge–Ge": 1}, "made": {"Ge–S": 6}}, "lasting_change_in_the_film_eV": 0.74}}, "cell 2": {"search": "18 paths that a learned potential proposed, 777 pulls (269 of them drawing together atoms of the film that had lost a bond) and 18 bands met 517 sites and 94 converged saddles, in 42,046 force calls, of which the last 14,639 gained little or nothing. It had gone on from a lower site that was found after it first ended.", "barrier_eV": {"r²SCAN": 2.86, "r²SCAN+rVV10": 2.84, "PBEsol": 2.81, "HSE06": 3.12, "DD-PBE0": 3.11}, "r²SCAN": {"lowest_site": {"film's_bonds_changed": {"broken": {"Ge–S": 5, "S–S": 1}, "made": {"Ge–S": 6}}, "neighbours_Å": "S 2.20, S 2.22, S 2.31, S 2.35", "guest's_Bader_charge_e": 2.36, "cell's_moment_μB": 0, "film's_strain_energy_eV": 3.39, "atoms_within_3.6_Å_of_the_guest_xyz": "S 1.96 -0.89 0.42; S -1.38 -0.18 1.73; S 0.02 2.31 -0.11; S -0.75 -0.47 -2.18; Ge -1.79 1.92 1.27; Ge -0.43 2.04 -2.54; Ge 1.67 -2.98 -0.16"}, "highest_top": {"distance_from_the_lowest_site_Å": 5.3, "film's_bonds_changed_since_then": {"broken": {"Ge–S": 4}, "made": {"Ge–S": 3}}, "neighbours_Å": "S 2.21, S 2.26, S 2.30, S 2.40", "guest's_Bader_charge_e": 2.35, "cell's_moment_μB": 0, "film's_strain_energy_eV": 5.02, "atoms_within_3.6_Å_of_the_guest_xyz": "S 0.49 2.01 0.78; S -2.12 -0.48 -0.60; S 0.28 -1.40 1.80; S 0.85 -0.17 -2.24; Ge -1.37 -0.97 -2.57; Ge -1.77 -1.14 2.52; Ge 2.53 0.57 2.36"}, "hops": [{"top_eV": 1.5, "neighbours_at_the_top_Å": "S 2.22, S 2.24, S 2.29, S 2.29, Ge 2.82, Ge 3.00", "next_site_eV": 0.36, "neighbours_there_Å": "S 2.22, S 2.22, S 2.23, S 2.42, Ge 2.84", "guest_moves_Å": 0.7, "film's_largest_move_Å": 4.4, "lesser_sites_passed": 3}, {"top_eV": 2.8, "neighbours_at_the_top_Å": "S 2.19, S 2.21, S 2.52, S 2.57", "next_site_eV": 1.36, "neighbours_there_Å": "S 2.19, S 2.20, S 2.24, S 2.40", "guest_moves_Å": 5.2, "film's_largest_move_Å": 3.8, "lesser_sites_passed": 4}, {"top_eV": 2.86, "neighbours_at_the_top_Å": "S 2.21, S 2.26, S 2.30, S 2.40", "next_site_eV": 1.31, "neighbours_there_Å": "S 2.19, S 2.23, S 2.28, S 2.35, Ge 2.82", "guest_moves_Å": 1.2, "film's_largest_move_Å": 2.8, "lesser_sites_passed": 1}, {"top_eV": 2.42, "neighbours_at_the_top_Å": "S 2.25, S 2.29, S 2.31, S 2.38", "next_site_eV": 1.26, "neighbours_there_Å": "S 2.23, S 2.27, S 2.33, S 2.36", "guest_moves_Å": 2.9, "film's_largest_move_Å": 2.4, "lesser_sites_passed": 2}, {"top_eV": 2.53, "neighbours_at_the_top_Å": "S 2.19, S 2.24, S 2.32, S 2.37", "next_site_eV": 0.59, "neighbours_there_Å": "S 2.18, S 2.24, S 2.34, S 2.36, Ge 2.85", "guest_moves_Å": 3.6, "film's_largest_move_Å": 2.6, "lesser_sites_passed": 4}, {"top_eV": 2.0, "neighbours_at_the_top_Å": "S 2.16, S 2.27, S 2.30, S 2.50, S 2.79, Ge 2.86", "next_site_eV": 1.9, "neighbours_there_Å": "S 2.17, S 2.27, S 2.28, S 2.29, Ge 2.80, Ge 2.85", "guest_moves_Å": 2.3, "film's_largest_move_Å": 0.8, "lesser_sites_passed": 1}], "film's_bonds_changed_at_the_end": {"broken": {"Ge–S": 4}, "made": {"Ge–S": 4}}, "lasting_change_in_the_film_eV": 0.9}}}, "doubts": ["Some of these results are doubtful; see the notes after them."], "notes_on_the_results": {"doubts": ["At the lowest site in cell 1, the guest binds to or undoes a flaw of the cell's own (Ge with 2 bonds), which may hold some of the charge, and may be rarer in a real film.", "In cell 1 the guest leaves the film damaged, so a lower way probably exists, which may be a collective one.", "At the lowest site in cell 2, the guest binds to or undoes a flaw of the cell's own (Ge with 3 bonds), which may hold some of the charge, and may be rarer in a real film.", "In cell 2 the guest leaves the film damaged, so a lower way probably exists, which may be a collective one."]}, "run_times": ["further relaxations at one charge, in r²SCAN at the searches' cutoff, in our DFT code, 2 runs (103 atoms): 94 to 104 s each on one H100.", "a stretch of the search for hops, in r²SCAN at the searches' cutoff, in our DFT code, 12 runs (103 atoms): 386 to 4,235 s each on one H100.", "searches for saddles and their ends with a learned potential, and not DFT, 8 runs (103 atoms): 275 to 656 s each on one shared H100.", "saddles from proposed paths, in r²SCAN at the searches' cutoff, in our DFT code, 4 runs (103 atoms): 268 to 304 s each on one H100.", "relaxations of the film with the guest taken out, in r²SCAN at the searches' cutoff, in our DFT code, 4 runs (102 atoms): 388 to 676 s each on 4 vCPUs (AMD EPYC 9755).", "single points in r²SCAN, with the search for lower states, in our DFT code, 10 runs (102 to 103 atoms): 196 to 1,983 s each on 8 vCPUs (AMD EPYC 9755).", "bands that could complete a lower chain, in r²SCAN at the searches' cutoff, in our DFT code, 2 runs (103 atoms): 36 to 89 s each on one H100.", "single points in r²SCAN, then r²SCAN+rVV10, then PBEsol, with the search for lower states, in our DFT code, 6 runs (103 atoms): 208 to 355 s each on 8 vCPUs (AMD EPYC, AMD EPYC 9755, Intel Xeon 6975P-C).", "single points in HSE06, then DD-PBE0, with the search for lower states, in our DFT code, 6 runs (103 atoms): 19 to 38 s each on one H100."]}